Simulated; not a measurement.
{"formula": "Sr2NiZnN", "space_group": "P4/mmm", "property": "relaxed structure and formation energy", "method": {"name": "r²SCAN", "program": "dft", "known_error": "On magnetic metals in our tests, it missed measured formation enthalpies by 0.08 eV per atom and volumes by 2% on average. Its competing phases and elements may have used any of our builds. Put on one zero, their energies agreed within 0.13 meV per atom in nine of ten, but about one magnetic run in fifty ended in another state."}, "notes": ["A learned potential took the relaxation's first steps, and DFT finished it. No distortion of lower symmetry was looked for, except any that an order of spins or orbitals brings, so the crystal may be unstable against one.", "The hull is built from a list of measured and predicted phases of these elements, in the same method. Most of those were relaxed by a learned potential and then loosely by DFT, which in a few left the potential's cell as it was.", "In our tests the cohesive energies of 22 transition metals missed by 0.4 eV per atom on average, and a compound carries its elements' errors in proportion.", "The states at the Fermi level are averaged over about 0.1 eV.", "Our list of phases has no other structure of this formula, so none was compared.", "r²SCAN can give a metal moments that are too large, or that the real one lacks, and can choose the wrong order."], "caution": "Some of these results are doubtful; see the notes after them.", "values": {"formation_energy_eV_per_atom": -0.383, "energy_above_hull_meV_per_atom": 128, "cohesive_energy_eV_per_atom": 3.28, "band_gap_eV": 0.0, "states_at_fermi_level_per_eV_per_atom": 0.45, "unenhanced_sommerfeld_coefficient_mJ_per_K2_per_mol_of_atoms": 1.06, "density_g_per_cm3": 4.94, "volume_Å3_per_atom": 21.09, "magnetic_order": "antiferromagnetic", "kind_of_order_is_decided_in_this_method": false, "net_moment_μB_per_formula_unit": 0.0, "dimensions_of_bonding": 3, "is_polar": false, "nearest_neighbours_Å": {"Ni–N": 1.8, "Sr–N": 2.7, "Sr–Zn": 3.25}, "neighbours": {"Sr": "2 N at 2.70 Å (180° apart), 4 Ni at 3.25 Å and 4 Zn at 3.25 Å", "Ni": "2 N at 1.80 Å (180° apart) and 8 Sr at 3.25 Å", "Zn": "8 Sr at 3.25 Å", "N": "2 Ni at 1.80 Å (180° apart) and 4 Sr at 2.70 Å [NNi₂Sr₄ octahedron]"}, "shortest_distances_of_other_pairs_Å": {"Sr–Sr": 3.61, "Ni–Ni": 3.61, "Zn–Zn": 3.61, "Ni–Zn": 3.82}, "lowest_mixture_of_other_formulas": [{"formula": "Sr2N", "space_group": "R-3m", "share_of_atoms": 0.6, "formation_energy_eV_per_atom": -0.683, "structure_is_from": "the Materials Project"}, {"formula": "NiZn", "space_group": "P4/mmm", "share_of_atoms": 0.4, "formation_energy_eV_per_atom": -0.254, "structure_is_from": "the Materials Project"}], "energy_above_that_mixture_meV_per_atom": 128}, "structure": {"cell": {"a": 5.404, "c": 3.61}, "sites": [["Sr", "2e", 0, 0.5, 0.5], ["Ni", "1a", 0, 0, 0], ["Zn", "1c", 0.5, 0.5, 0], ["N", "1b", 0, 0, 0.5]], "relaxed_in": "r²SCAN", "before_relaxation": {"source": "a calculated one from the Alexandria database", "space_group": "P4/mmm", "cell": {"a": 5.451, "c": 3.616}, "sites": [["Sr", "2e", 0, 0.5, 0.5], ["Ni", "1a", 0, 0, 0], ["Zn", "1c", 0.5, 0.5, 0], ["N", "1b", 0, 0, 0.5]]}}, "notes_on_the_results": {"notes": ["The formation energy is relative to fcc Sr (ferromagnetic in r²SCAN, unlike the real metal; the moments lower that metal by about 8 meV per Sr atom), ferromagnetic fcc Ni, hcp Zn and N₂ molecules.", "The magnetic order is undecided, since the lowest states are too close to rank with confidence."]}, "run_times": {"relaxation_and_ground_state": ["The learned potential PET-OMat, first guess at the structure, which DFT may not use (5 atoms): 5 s on 4 vCPUs (AMD EPYC).", "r²SCAN single point, 14 runs: from 5 s (5 atoms, 300 k-points, light settings) to 32 s (20 atoms, 75 k-points, spin-polarised, light settings) on 4 vCPUs (Intel Xeon), summing to 3.7 min.", "r²SCAN single point, 2 runs (spin-polarised): 19 s (20 atoms, 100 k-points, light settings) and 24 s (10 atoms, 448 k-points) on 16 vCPUs (Intel Xeon).", "r²SCAN relaxation (5 atoms, 350 k-points, spin-polarised, 5 steps): 21 s on 4 vCPUs (Intel Xeon).", "r²SCAN relaxation, 3 runs (spin-polarised, 4 steps): from 12 s (5 atoms, 882 k-points) to 15 s (10 atoms, 192 k-points) on 16 vCPUs, summing to 41 s.", "r²SCAN single point with band energies (10 atoms, 448 k-points, bands at 128 k-points, spin-polarised): 26 s on 16 vCPUs (Intel Xeon).", "Together these used 46 vCPU-minutes."]}}